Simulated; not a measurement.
{"formula": "Y3Pd20P6", "space_group": "Fm-3m", "property": "plasma frequency and Fermi velocity", "method": {"name": "r²SCAN", "program": "The DFT code and BoltzTraP2 26.3.1", "known_error": "In our tests on 28 metals, its plasma frequencies missed the measured ones by 13% in the median and were mostly too high, most of all in the magnets Fe and FeSn, at 1.7 and 2.6 times the measured."}, "notes": ["BoltzTraP2 interpolated the bands from 286 irreducible k-points. The sums over the Fermi surface are at 300 K, without spin–orbit coupling. The plasma frequency is Drude's, unscreened. All electrons are taken to have one mean free path λ, which isn't calculated. Correlations that make electrons heavier are left out."], "values": {"plasma_frequency_eV": 2.81, "rms_fermi_velocity_1e5_m_per_s": 3.31, "resistivity_times_mean_free_path_1e-16_ohm_m2": 22.0}, "structure": {"cell": {"a": 12.187}, "sites": [["Y", "4a", 0, 0, 0], ["Y", "8c", 0.25, 0.25, 0.25], ["Pd", "32f", 0.3846, 0.3846, 0.3846], ["Pd", "48h", 0, 0.1729, 0.1729], ["P", "24e", 0.2627, 0, 0]], "relaxed_in": "r²SCAN", "starting_structure": "a calculated one from the Materials Cloud three-dimensional crystals database, as copied in the data set Massive Atomic Diversity"}, "ground_state": {"method": "r²SCAN", "program": "dft", "energy_above_hull_meV_per_atom": 0, "magnetic_order": "none"}, "notes_on_the_results": {"notes": ["On their own k-mesh, these sums have 0.43 states per eV and atom at the Fermi level."]}, "run_times": {"this_property": ["r²SCAN single point with band energies, 9 runs (29 atoms, 5×5×5 k-mesh): from 12 s (bands at 16 k-points) to 2.1 min (bands at 320 k-points) on 16 vCPUs (AMD EPYC), summing to 8.6 min.", "BoltzTraP2, band interpolation and Boltzmann transport, 5 runs (29 atoms, 8 bands): from 2 s (16 irreducible k-points) to 5 s (286 irreducible k-points) on 4 vCPUs (AMD EPYC), summing to 14 s.", "Together these used 2.3 vCPU-hours."]}}